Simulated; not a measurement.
{"material": "amorphous Zr₃₆Ta₃₀Ge₂₂Te₁₂ oxide", "nominal_atomic_percent": {"Ge": 6.98, "O": 68.25, "Ta": 9.52, "Te": 3.81, "Zr": 11.43}, "how_its_cells_were_made": "The learned potential PET-MAD-S 1.6 cooled 6 melts of about 104 atoms (starting temperature 4000 to 4400 K) at 88 to 98 K/ps, with its pressure corrected to DFT's, to 45% of their starting temperature, and then to 300 K in a few ps. VASP, in r²SCAN+rVV10 without spin, then relaxed each glass's atoms and volume at 0 K. Springs kept the hot anions from pairing. So fast a quench leaves more disorder than a real glass has, and the composition may really crystallise or unmix.", "cell": "Number 2 of 6. One cell's values scatter about the glass's.", "atoms_in_the_cell": {"Ge": 7, "O": 71, "Ta": 10, "Te": 4, "Zr": 12}, "structure": {"method": "A learned potential's quench, last relaxed in r²SCAN+rVV10 by our DFT code.", "cubic_cell_side_angstrom": 11.221, "positions_angstrom": {"Ge": [[5.94, 3.78, 8.95], [8.53, 7.3, 3.64], [1.3, 4.58, 8.65], [7.81, 2.14, 6.65], [2.46, 2.6, 11.04], [3.45, 9.35, 6.11], [8.67, 10.84, 10.41]], "O": [[1.27, 1.95, 0.97], [7.41, 10.83, 7.55], [6.55, 4.03, 3.14], [7.01, 8.38, 6.97], [2.11, 4.07, 7.09], [7.82, 3.25, 5.23], [2.75, 10.05, 1.82], [10.9, 8.68, 10.01], [1.08, 0.78, 8.37], [8.81, 3.34, 1.13], [10.95, 10.71, 6.58], [5.29, 3.33, 5.4], [5.01, 10.75, 9.41], [2.34, 9.7, 7.44], [0.79, 8.44, 2.07], [3.36, 7.98, 0.29], [7.01, 6.92, 4.32], [8.67, 9.81, 5.08], [7.46, 0.27, 3.42], [6.09, 7.68, 9.18], [2.13, 6.01, 1.8], [6.73, 1.03, 5.73], [4.68, 5.69, 4.1], [10.79, 8.28, 7.17], [7.03, 5.17, 0.78], [1.89, 10.16, 9.9], [8.94, 5.79, 2.82], [9.39, 1.8, 7.21], [7.72, 9.45, 9.86], [4.98, 9.95, 6.78], [7.34, 0.74, 10.54], [8.29, 5.66, 6.4], [6.81, 5.3, 9.2], [3.61, 1.28, 6.94], [1.21, 3.16, 9.73], [9.92, 11.07, 9.17], [6.34, 2.15, 1.58], [5.0, 10.93, 1.33], [5.69, 3.13, 10.56], [8.64, 8.64, 2.59], [3.69, 7.6, 6.0], [0.19, 5.16, 5.45], [8.45, 6.8, 10.97], [9.37, 10.54, 0.73], [10.83, 10.14, 3.71], [1.17, 6.92, 10.74], [10.17, 1.9, 10.72], [3.09, 10.23, 4.67], [3.43, 1.54, 9.95], [1.07, 8.59, 4.94], [10.98, 4.4, 1.82], [5.78, 5.76, 6.72], [3.27, 8.02, 3.26], [1.56, 0.44, 3.34], [6.1, 8.07, 0.99], [0.25, 6.07, 8.48], [9.06, 6.81, 8.49], [10.08, 1.33, 2.52], [10.14, 4.94, 10.54], [5.68, 9.45, 3.83], [10.44, 6.78, 0.98], [4.65, 1.36, 3.77], [2.84, 4.22, 0.31], [3.83, 2.07, 1.03], [9.78, 7.4, 4.95], [4.85, 5.91, 11.0], [11.04, 3.73, 7.72], [2.69, 5.52, 9.26], [2.45, 3.22, 4.94], [7.0, 2.71, 8.1], [4.44, 3.75, 8.07]], "Ta": [[9.07, 5.16, 0.99], [10.35, 6.78, 10.02], [3.8, 3.02, 6.41], [1.56, 9.76, 3.46], [6.41, 9.69, 8.47], [6.5, 6.86, 10.88], [7.11, 6.6, 7.67], [10.5, 9.32, 5.49], [2.91, 6.04, 11.06], [10.6, 2.49, 1.24]], "Te": [[5.63, 3.91, 1.38], [3.14, 6.58, 4.48], [0.41, 6.37, 2.4], [0.68, 3.39, 5.83]], "Zr": [[6.61, 5.06, 4.97], [9.1, 10.62, 2.69], [4.75, 9.06, 2.13], [6.74, 10.22, 5.35], [10.69, 1.87, 8.8], [3.32, 0.82, 2.47], [10.2, 6.33, 6.73], [0.29, 9.93, 8.42], [6.5, 2.01, 3.82], [5.44, 1.01, 11.06], [3.12, 0.11, 8.57], [1.59, 8.85, 0.16]]}}, "density": {"method": "The volume that VASP's r²SCAN+rVV10 gave after the learned potential's quench.", "known_error": "It was 4% from the measured density (root mean square) in 45 oxide glasses and dense films.", "g_per_cm3": 5.95}, "thermal_conductivity": {"method": "Calculated by the harmonic theory of Allen and Feldman, in r²SCAN+rVV10 without spin, by our plane-wave PAW DFT code. That relaxed the cell's atoms again at its volume, to 0.003 eV/Å, and found its force constants by perturbation theory, at 500 eV and Γ. They were interpolated to 4×4×4 wavevectors, with the long-ranged forces of the Born charges. A mode's diffusivity sums its couplings to the others by the heat flux, and we gave that sum's delta function a Gaussian's standard deviation of 1.1 meV, which is four spacings of the lower half of the modes. The modes have Bose–Einstein statistics, and the structure is frozen at every temperature. Anharmonicity, the long free paths of sound waves, any electrons' heat and a film's interfaces are left out.", "known_error": "It usually reads low, and it failed its check on films. For about 55 bulk oxide glasses at room temperature, it gave a median 0.8 of the measured value, and 0.65 to 1.1 for eight in ten. About a quarter of those were measured as diffusivities, which we multiplied by our own heat capacities. For 19 oxide and nitride films the median was 0.8 too, but that range was 0.5 to 1.6, and it predicted the changes between one laboratory's films no better than assuming none. In–Zn and In–Ga–Zn oxides read 0.45 to 0.75, and no oxide of Hf or Zr could be checked. Other temperatures are nearly unchecked, and the cold values can be much lower still, as Si₃N₄'s was at 100 K.", "cautions": ["Some of these results are doubtful; see the notes after them."], "at_300_k_w_per_m_k": 0.715, "along_x_y_and_z_at_300_k_w_per_m_k": [0.737, 0.745, 0.664], "by_temperature_w_per_m_k": {"100 K": 0.36, "150 K": 0.494, "200 K": 0.591, "250 K": 0.663, "300 K": 0.715, "400 K": 0.783, "500 K": 0.822, "600 K": 0.846}, "notes_on_the_results": {"cautions": ["In this cell, some interpolated modes away from Γ are imaginary, and are left out.", "In this cell, halving or doubling the Gaussian changes the value at 100 K by 11%."]}}, "dielectric_response": {"method": "Perturbation theory in r²SCAN+rVV10 by our DFT code, on a shifted 2×2×2 mesh, with the ions' part from the harmonic modes at Γ. One soft mode can dominate that part in a cell.", "known_error": "These weren't themselves checked against measurements. In 356 oxide cells both constants were a median 2% above those of a method in VASP, whose static constant erred by about 25% against measured oxides. That one was 1.6 to 1.8 times too high for five of nine films with much La or Zr, and only 0.4 to 0.6 of the four highest measured constants, those of Nb₂O₅, SrTa₂O₆, LaLuO₃ and a bismuth borate.", "electronic_dielectric_constant": 4.11, "static_dielectric_constant": 16.8, "mean_born_charges_e": {"Ge": 3.89, "O": -2.29, "Ta": 5.65, "Te": 3.99, "Zr": 5.23}}, "run_times": ["r²SCAN+rVV10 relaxation, perturbation theory with a field and Allen–Feldman sums in our DFT code (104 atoms): 710 s on 16 vCPUs (AMD EPYC)."]}